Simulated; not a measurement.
{"formula": "Sr4Fe4O11", "space_group": "Cmmm", "property": "electronic permittivity and Born charges", "method": {"name": "HSE06 perturbation theory, with the ions held, on the structure from r²SCAN+U (U = 2.5 eV on Fe), in its magnetic order", "program": "dft", "known_error": "In our tests of HSE06 on 15 magnetic insulators, beside four in which it gave no value or didn't finish, the electronic permittivity was typically 6% from the measured one, and no crystal's mean error was much over 10%, except in two compounds of Eu, whose values were 20 and 51% too high."}, "notes": ["The structure's stability wasn't tested in HSE06.", "The remaining notes are on the crystal's structure and ground state.", "In our tests on oxides, the gap in r²SCAN with a U missed measured ones by 0.5 eV on average, and was about as often too wide as too narrow.", "r²SCAN+U can choose the wrong magnetic order, or give one to a crystal that really has none."], "caution": "Some of these results are doubtful; see the notes after them.", "values": {"electronic_permittivity": null, "refractive_index": null, "principal_refractive_indices": null, "birefringence": null, "reflectance_below_the_gap": null, "electronic_polarisability_Å3_per_formula_unit": null, "electronic_permittivity_tensor": null, "born_charges_e": null}, "structure": {"cell": {"a": 7.689, "b": 10.996, "c": 5.48}, "sites": [["Sr", "2a", 0, 0, 0], ["Sr", "2b", 0.5, 0, 0], ["Sr", "4j", 0, 0.2589, 0.5], ["Fe", "4e", 0.25, 0.25, 0], ["Fe", "4h", 0.2529, 0, 0.5], ["O", "2c", 0.5, 0, 0.5], ["O", "4i", 0, 0.271, 0], ["O", "16r", 0.2237, 0.1195, 0.2628]], "relaxed_in": "r²SCAN+U (U = 2.5 eV on Fe)", "starting_structure": "a measured one from the Crystallography Open Database"}, "ground_state": {"method": "r²SCAN+U", "program": "dft", "energy_above_hull_meV_per_atom": 0, "magnetic_order": "antiferromagnetic"}, "notes_on_the_results": {"notes": ["The numbers that follow are only as calculated, and are too unsure to count as results. The response to a field didn't converge with the k-points of our usual mesh, and a run on a finer one gave no result.", "Electronic permittivity ε∞, with the ions held: 5.21 along a, 7.25 along b and 7.15 along c, with a mean of 6.54. Well below the gap and above the vibrations, the mean gives a refractive index of 2.557, and the birefringence is 0.410.", "Born charges in e, as means over directions, with their range over an element's sites: Sr +2.50 to +2.56, Fe +3.90 to +5.35, O −3.14 to −1.83.", "Where the gap without exact exchange is narrow or closed, as it is here, HSE06's electronic permittivity can be far off."]}, "run_times": {"this_property": ["HSE06 single point (38 atoms, 16 k-points, spin-polarised): 11 min on 16 vCPUs (AMD EPYC).", "HSE06 DFPT permittivity and Born charges with their ground state (38 atoms, 16 k-points, spin-polarised): 44 min on 32 vCPUs (AMD EPYC).", "PBEsol+U single point, 2 runs (38 atoms, 24 k-points, spin-polarised): 21 to 27 s each on 4 vCPUs (AMD EPYC).", "PBEsol+U single point (38 atoms, 96 k-points, spin-polarised): 17 s on 16 vCPUs (AMD EPYC).", "PBEsol+U search for the lowest filling of the orbitals (38 atoms, 8 k-points, spin-polarised, light settings): 51 s on 4 vCPUs (AMD EPYC).", "PBEsol+U single point with band energies, 3 runs (38 atoms, 96 k-points, spin-polarised): from 21 s (bands at 8 k-points) to 59 s (bands at 80 k-points) on 16 vCPUs (AMD EPYC), summing to 1.9 min.", "HSE06 DFPT permittivity and Born charges with their ground state, out of memory (38 atoms, 108 k-points, spin-polarised): 11 h on 32 vCPUs (AMD EPYC).", "Together these used 386 vCPU-hours."]}}